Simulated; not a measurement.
{"formula": "Mg2InPN4", "space_group": "Pmn2_1", "property": "second-order optical susceptibility", "method": {"name": "r²SCAN perturbation theory to third order, for the electrons at low frequency with the ions held", "program": "The DFT code, with our own scripts for the figures over directions", "known_error": "In our tests on 17 crystals with gaps over 1.5 eV in r²SCAN, a main entry was typically 15% from the one measured with infrared light and at worst 3 times it, in NaNO₂, and small entries were far rougher."}, "notes": ["The response has local fields but no excitons, and keeps r²SCAN's own gap, which is about 2.4 eV on its k-mesh, though a mesh can miss the band edges.", "d is half of χ⁽²⁾, in Voigt's notation with x, y and z along a, b and c. Symmetry, and Kleinman's at low frequency, gives the entries that aren't listed, and all change sign in the inverted crystal.", "A powder's d is Kurtz and Perry's root mean square over orientations, which ignores phase matching. The largest d is a size, without its sign.", "The remaining notes are on the crystal's structure and ground state.", "The gap in r²SCAN is typically 20 to 30% too narrow, by our tests."], "values": {"powder_d_pm_per_V": 2.27, "largest_d_with_pump_and_harmonic_polarised_alike_pm_per_V": 3.36, "light_polarised_for_that_d": "at θ = 59° from z and φ = 0° from x", "d_pm_per_V": {"d31": 3.3, "d33": -2.83, "d32": 0.75}, "refractive_indices_for_light_polarised": {"along a": 2.251, "along b": 2.069, "along c": 2.175}, "miller_ratio_pm_per_V": 0.045}, "structure": {"cell": {"a": 6.433, "b": 5.662, "c": 5.23}, "sites": [["Mg", "4b", 0.2472, 0.169, 0], ["In", "2a", 0, 0.3522, 0.4981], ["P", "2a", 0, 0.676, 0.9925], ["N", "2a", 0, 0.3938, 0.0828], ["N", "2a", 0, 0.6898, 0.6775], ["N", "4b", 0.2078, 0.8188, 0.1046]], "relaxed_in": "r²SCAN", "starting_structure": "a calculated one from the Alexandria database"}, "ground_state": {"method": "r²SCAN", "program": "dft", "energy_above_hull_meV_per_atom": 8, "magnetic_order": "none"}, "notes_on_the_results": {"notes": ["Miller's ratio is the powder's d over the cube of the mean linear susceptibility. The run bounds its own numerical error at 0.01 pm/V in an entry of d."]}, "run_times": {"this_property": ["r²SCAN DFPT Raman tensors and χ⁽²⁾ with their ground state (16 atoms, 80 k-points, 210-point k-mesh for the density and further k-points of its own for the field's response): 7 s on one H100 GPU."]}}